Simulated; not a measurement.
{"formula": "Zr3Pd2Al", "space_group": "P4/mmm", "property": "optical response and colour of a metal", "method": {"name": "r²SCAN", "program": "dft", "known_error": "In our tests on 21 metals, its reflectance near 633 nm missed the measured one by 4 percentage points in the median, but by 19 to 28 in copper, TiN and AuAl₂, and in an earlier test by 38 in VN."}, "notes": ["The spectrum is that of independent particles, without local fields or spin–orbit coupling. The free electrons' damping isn't calculated, but taken as 0.1 eV. The transitions between bands are smeared by 0.1 eV, and their lifetimes, which would smooth peaks and dips, are left out.", "A reflectance is a flat surface's at normal incidence, and the colour is that of its mirror reflection in daylight. They and ε are means over polarisations. The film is free-standing and has that mean ε, and the sunlight is AM1.5G. The sphere is far smaller than the wavelength, and a value for a range is a mean over photon energy.", "The lowest plasmon is taken as the first energy at which ε₁ rises through zero with an ε₂ under 2, or under 5 if that zero is sharp. The strongest peak of energy loss can lie far higher. Over 8 eV ε₁ often grazes zero, so the plasmon can be many eV wide, and another zero could have counted. Its energy hasn't been tested against measurement."], "values": {"unscreened_plasma_energy_of_free_electrons_eV": 4.54, "least_unscreened_plasma_energy_over_polarisations_eV": 4.45, "polarisation_of_plasmon_and_onset": "none, as they are those of the mean ε", "lowest_plasmon_eV": 13.12, "interband_onset_eV": null, "reflectance_percent": {"450 nm": 48, "550 nm": 52, "633 nm": 55, "650 nm": 57}, "permittivity_at_633_nm": {"ε1": -4.1, "ε2": 16}, "interband_ε2": {"0.5 eV": 73, "0.75 eV": 64, "1 eV": 40, "1.25 eV": 25, "1.5 eV": 25, "2 eV": 16, "3 eV": 11, "5 eV": 10}, "plasmonic_quality_−ε1/ε2_at_633_nm": 0.26, "colour_CIELAB": {"L*": 77, "a*": 1, "b*": 4, "C*": 4}, "sunlight_absorbed_by_an_opaque_piece_percent": 39, "daylight_through_a_10_nm_film_percent": 28, "width_of_hyperbolic_range_eV": 0.0, "absorption_of_a_small_sphere_in_water_um2_per_um3": {"400 to 700 nm": 18, "700 to 1350 nm": 5.2}, "mean_interband_ε2_from_800_to_2500_nm": 43}, "structure": {"cell": {"a": 3.049, "c": 11.932}, "sites": [["Zr", "1a", 0, 0, 0], ["Zr", "2g", 0, 0, 0.3279], ["Pd", "2h", 0.5, 0.5, 0.1621], ["Al", "1d", 0.5, 0.5, 0.5]], "relaxed_in": "r²SCAN", "starting_structure": "a calculated one from the Alexandria database"}, "ground_state": {"method": "r²SCAN", "program": "dft", "energy_above_hull_meV_per_atom": 93, "magnetic_order": "none"}, "notes_on_the_results": {"notes": ["The free electrons' plasma energy is 4.54 eV (4.6 across c and 4.5 along c). The mean ε₁ first rises through zero at 3.03 eV, but with an ε₂ of 11 that is too damped to count as a plasmon. The lowest zero that is sharp, or has little loss, is the plasmon at 13.12 eV.", "The mean ε₂ of the transitions between bands is already over 1 at 0.3 eV, the lowest energy that is looked at, so no onset is given. A clear window, in which it stays under 1 just above the plasmon, is looked for only where the plasmon lies under 5 eV.", "At 633 nm, depending on the polarisation, it reflects 58% across c and 51% along c, a contrast of 7 points.", "The absorption of a small sphere of it in water has no strong, clear peak between 0.5 and 5 eV, but rises to 50 μm² per μm³ by 5 eV. The sphere's plasmon needs ε₁ near −3.5 and a small ε₂.", "From 4.10 eV to 5.42 eV, ε₁ is negative for one polarisation and positive for another, and that is the widest of several such stretches. But to count as hyperbolic it has to be larger in size than ε₂ in both, and no such range is 0.05 eV wide. Within that stretch it comes nearest at 4.68 eV, where ε is −3.6 + 9.9i across c and 3.6 + 9.6i along c."]}, "run_times": {"this_property": ["r²SCAN single point with independent-particle optics (6 atoms, 588 k-points, 147-point k-mesh for the optics, 97 bands, k·p interpolation between the k-points): 84 s on 4 vCPUs (Intel Xeon)."]}}